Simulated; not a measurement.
{"formula": "Sr10(PO4)6S", "space_group": "P-3", "property": "Seebeck coefficient against doping and temperature", "of": {"carriers": "holes"}, "method": {"name": "Boltzmann equation at a constant relaxation time, on HSE06's bands with spin–orbit coupling, as our own script fitted them to its levels and r²SCAN's", "program": "The DFT code and BoltzTraP2 26.3.1", "known_error": "In our only tests with gaps over 1 eV in r²SCAN, on three oxides and TiCoSb, whose gaps reach 2.2 eV, it fell short of all 14 measured coefficients, typically by a third. Our checks add no k-points between the lines that a note describes, so a value can occasionally be off by several times what they show, above all where many bands cross near an edge, as in a supercell."}, "notes": ["Each mass is that of one parabolic band with as many holes and the same conductivity or Seebeck coefficient.", "While one sign of carrier conducts, the coefficient depends on how the relaxation time changes with energy, and not on its length. The second set of values has scattering in proportion to the density of states, which in doped crystals missed measurements by more, nearly always falling short, and sometimes had the wrong sign.", "The highest power factor is sought among the dopings of 10¹⁷ to 10²¹ per cm³ that give the coefficient the carriers' own sign, and leave the Fermi level within 0.5 eV of the gap.", "Doping only moves the Fermi level in the static crystal's bands, which is crude at 10²¹ per cm³. Phonon drag and polarons are left out, and whether the crystal can be so doped or so heated isn't calculated.", "The remaining notes are on the crystal's structure and ground state.", "The gap in r²SCAN is typically 20 to 30% too narrow, by our tests."], "caution": "Some of these results are doubtful; see the notes after them.", "values": {"net_doping_per_cm3": [1e+18, 1e+19, 1e+20, 1e+21], "seebeck_coefficient_microvolt_per_K": {"300 K": [728, 529, 331, 130], "600 K": [750, 551, 352, 143], "900 K": [755, 556, 357, 147]}, "seebeck_coefficient_with_scattering_by_density_of_states_microvolt_per_K": {"300 K": [701, 502, 305, 114], "600 K": [741, 542, 343, 137], "900 K": [750, 552, 353, 144]}, "seebeck_coefficient_by_axis_microvolt_per_K": {"a": {"300 K": [728, 530, 332, 130], "600 K": [750, 552, 352, 143], "900 K": [755, 556, 357, 147]}, "c": {"300 K": [701, 503, 304, 103], "600 K": [734, 536, 336, 127], "900 K": [752, 554, 355, 148]}}, "conductivity_over_relaxation_time_1e18_per_ohm_m_s": {"300 K": [0.0013, 0.013, 0.13, 1.0], "600 K": [0.00068, 0.0068, 0.067, 0.57], "900 K": [0.00046, 0.0046, 0.045, 0.39]}, "conductivity_over_relaxation_time_by_axis_1e18_per_ohm_m_s": {"a": {"300 K": [0.0019, 0.019, 0.18, 1.5], "600 K": [0.001, 0.01, 0.098, 0.84], "900 K": [0.00068, 0.0068, 0.067, 0.57]}, "c": {"300 K": [0.00011, 0.0011, 0.01, 0.073], "600 K": [4.7e-05, 0.00047, 0.0046, 0.037], "900 K": [3e-05, 0.0003, 0.003, 0.025]}}, "fermi_level_below_the_valence_band_top_eV": {"300 K": [-0.18, -0.12, -0.06, 0.01], "600 K": [-0.4, -0.28, -0.16, -0.03], "900 K": [-0.62, -0.44, -0.26, -0.07]}, "conductivity_mass_in_electron_masses": {"300 K": [22, 22, 22, 28], "600 K": [41, 41, 42, 50], "900 K": [61, 61, 62, 73]}, "seebeck_mass_in_electron_masses": {"300 K": [6.1, 6.1, 6.0, 5.0], "600 K": [3.6, 3.6, 3.6, 2.9], "900 K": [2.5, 2.5, 2.5, 2.0]}, "highest_power_factor_over_relaxation_time_1e10_W_per_m_K2_s": {"300 K": 2.1, "600 K": 1.4, "900 K": 0.97}, "doping_at_that_power_factor_per_cm3": {"300 K": 5e+20, "600 K": 5e+20, "900 K": 5e+20}, "seebeck_coefficient_at_that_power_factor_microvolt_per_K": {"300 K": 198, "600 K": 205, "900 K": 206}, "gap_of_these_bands_eV": 4.69}, "structure": {"cell": {"a": 9.825, "c": 7.216}, "sites": [["Sr", "2d", "1/3", "2/3", 0.0192], ["Sr", "2d", "1/3", "2/3", 0.5212], ["Sr", "6g", 0.0133, 0.2584, 0.7583], ["P", "6g", 0.0299, 0.3993, 0.2527], ["O", "6g", 0.0661, 0.312, 0.4056], ["O", "6g", 0.0999, 0.3813, 0.0694], ["O", "6g", 0.1135, 0.5778, 0.2936], ["O", "6g", 0.1495, 0.6697, 0.7613], ["S", "1a", 0, 0, 0]], "relaxed_in": "r²SCAN", "starting_structure": "a measured one from the Crystallography Open Database"}, "ground_state": {"method": "r²SCAN", "program": "dft", "energy_above_hull_meV_per_atom": 0, "magnetic_order": "none"}, "notes_on_the_results": {"notes": ["The holes are so heavy that they may hop rather than move in bands, which the calculation assumes.", "The bands are r²SCAN's, corrected by a fit to HSE06's own levels at 33 k-points. Near the edges the fit misses a point that is left out of it by about 2 meV, on average.", "The bands have a gap of 4.69 eV, against a gap of 3.88 eV in r²SCAN with spin–orbit coupling.", "Within 0.3 eV of their top, the valence bands have maxima at Γ (one valley) and at Γ (one valley, 0.04 eV lower).", "The sums count the calculated bands' states within 1.2 eV of the band edges, with BoltzTraP2's limit on the Fermi function's argument (fd._FD_XMAX) set to 60. For the second set, our script finds the mean squared velocity at each energy in bins of 0.005 meV, on up to eight randomly shifted k-meshes.", "BoltzTraP2 interpolated the bands from 372 k-points that symmetry leaves distinct, and misses further points near the edges by about 1 meV. The crystal's lattice planes lie up to 8.5 Å apart, so each k-point near a band edge was put on a line of 16 across the zone, at right angles to those planes. As a check, the sums were repeated with lines of half as many, with other random shifts. That changes the given tables of Seebeck coefficients and conductivities by 1% or less, with a coefficient's size taken as at least 86 μV/K and at most 500.", "The values without an axis are for grains of all orientations side by side. It can conduct under 5% as well along c as it does at best, so the coefficient there is of little use."]}, "run_times": {"this_property": ["r²SCAN+SOC single point with band energies, 6 runs (41 atoms, 18 k-points): from 22 s (bands at 3 k-points) to 74 s (bands at 32 k-points) on 16 vCPUs (AMD EPYC), summing to 4.7 min.", "Gaussian-process model of a hybrid's correction to the bands, 3 runs: 1 to 2 s each on 4 vCPUs (Intel Xeon), summing to 5 s.", "HSE06+SOC single point with band energies, 5 runs (41 atoms, 9 k-points, bands at 6 k-points, light settings): 2.9 to 3.6 min each on 32 vCPUs (AMD EPYC), summing to 16 min.", "r²SCAN+SOC single point with band energies, 6 runs (41 atoms, 18 k-points): from 1.9 min to 5.5 min (both of those: bands at 51 k-points) on 16 vCPUs (Intel Xeon), summing to 19 min.", "BoltzTraP2, band interpolation and Boltzmann transport, 2 runs (41 atoms, 4 bands): 10 s (192 irreducible k-points) and 12 s (372 irreducible k-points) on 4 vCPUs (AMD EPYC).", "BoltzTraP2, band interpolation and search for valleys (41 atoms, 4 bands, 69 irreducible k-points): 2 s on 4 vCPUs (AMD EPYC).", "Together these used 15 vCPU-hours."]}}